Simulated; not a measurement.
{"formula": "MnGa2Cl8", "space_group": "Pc", "property": "refractive index and optical absorption", "method": {"name": "r²SCAN+U+rVV10 by independent particles, moved to HSE06's gap, without excitons, local fields, phonons or spin–orbit coupling", "program": "dft", "known_error": "We have no test on magnets, and in our tests on 54 other crystals with direct gaps over 1.2 eV, it missed the refractive index measured below the gap by 3% on average."}, "notes": ["In a magnet one shift for all transitions is crude, and those within an ion's own shell, which colour many such crystals, are missing. Local fields would lower the index and the absorption most for light polarised perpendicular to its layers. In our tests on four layered semiconductors, that index less the one within the layers was 0.2 to 0.6 too high, so a large birefringence may be half the real one, and a small one many times too small or of the wrong sign.", "The onsets share the error of HSE06's gap. We have no test on such salts of divalent manganese, and in our tests on ten ionic halides without moments, to which it gave 4 to 6 eV, HSE06 was 1.1 to 2.6 eV narrower than the measured band gap.", "The remaining notes are on the crystal's structure and ground state.", "In our tests on five chlorides and bromides, the gap in r²SCAN with a U was up to 1.5 eV too narrow.", "r²SCAN+U+rVV10 can choose the wrong magnetic order, or give one to a crystal that really has none."], "caution": "The crystal's structure or ground state is in some doubt; see the notes after the results.", "structure": {"cell": {"a": 6.975, "b": 6.385, "c": 12.627, "beta": 92.87}, "sites": [["Mn", "2a", 0, 0.2492, 0], ["Ga", "2a", 0.1618, 0.0712, 0.2382], ["Ga", "2a", 0.5633, 0.4327, 0.0415], ["Cl", "2a", 0.0539, 0.3871, 0.1921], ["Cl", "2a", 0.1664, 0.0707, 0.577], ["Cl", "2a", 0.2967, 0.4327, 0.9383], ["Cl", "2a", 0.4299, 0.0724, 0.3241], ["Cl", "2a", 0.5391, 0.4073, 0.6871], ["Cl", "2a", 0.6729, 0.1084, 0.0588], ["Cl", "2a", 0.7957, 0.4332, 0.4475], ["Cl", "2a", 0.9282, 0.0874, 0.8188]], "relaxed_in": "r²SCAN+U+rVV10 (U = 1.7 eV on Mn)", "starting_structure": "a calculated one from the Materials Cloud three-dimensional crystals database, as copied in the data set Massive Atomic Diversity"}, "values": {"refractive_index_at_long_wavelengths": 1.75, "electronic_permittivity": 3.07, "refractive_index_at_589_nm": 1.78, "refractive_index_at_589_nm_by_polarisation": {"along b": 1.76, "at 38° from c": 1.78, "at 41° from a": 1.8}, "birefringence_at_long_wavelengths": 0.037, "birefringence_at_589_nm": 0.04, "abbe_number": 41, "onset_of_direct_absorption_at_1_per_μm_eV": 5.59, "onset_above_band_gap_eV": 0.42, "onset_of_direct_absorption_at_10_per_μm_eV": 6.06, "direct_absorption_at_589_nm_per_μm": 0, "efficiency_of_an_ideal_solar_cell_0.5_μm_thick_by_direct_absorption_percent": 0.0}, "ground_state": {"method": "r²SCAN+U+rVV10", "program": "dft", "energy_above_hull_meV_per_atom": 0, "magnetic_order": "ferromagnetic", "kind_of_order_is_decided_in_this_method": false}, "notes_on_the_results": {"notes": ["Every transition is moved up by 0.89 eV, which makes the least direct gap 5.18 eV, as in HSE06. That is also its band gap, to within 0.02 eV.", "The transition across r²SCAN+U+rVV10's least direct gap, at Γ, is forbidden or nearly so: its Kane energy 2|p|²/m is under 0.01 eV. The first transition at that point whose mean Kane energy is 1 eV or more lies 0.37 eV higher.", "Direct absorption that is under 1 per μm, but can still matter in a thick piece, begins at the least direct gap of 5.18 eV.", "Some polarisation reaches 1 per μm at 5.55 eV, and at 5.66 eV all of them do, a spread of 0.11 eV. The first polarisation lies along b and the last perpendicular to the ab plane, 90° apart.", "Up to 12 eV, the mean ε₂, smoothed, has a peak of 4.5 at 9.9 eV.", "The remaining notes are on the crystal's structure and ground state.", "The magnetic order is undecided, since the lowest states are too close to rank with confidence."]}, "run_times": {"this_property": ["HSE06 single point with band energies (22 atoms, 12 k-points, bands at 6 k-points, spin-polarised): 1.9 min on 16 vCPUs (AMD EPYC).", "r²SCAN+U+rVV10 single point with independent-particle optics, 2 runs (22 atoms, 96 k-points, spin-polarised): 2.1 min (1 k-point for the optics, 61 empty bands) and 19 min (112 empty bands) on 16 vCPUs (AMD EPYC).", "Together these used 6.0 vCPU-hours."]}}